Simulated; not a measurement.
{"what": "Modifying a surface, as before an etch: added Cl, on bare Mo(100)", "coverage": "12 Cl atoms in the cell, which is 15.2 per nm², or 3/2 for each (1×1) cell of the unreconstructed face", "series": "The coverage changes, through 1, 2, 4, 6, 8, 12 and 16 in the cell.", "method": "Plane-wave PAW DFT in our DFT code, with a smooth cutoff centred on 570 eV, a shifted 4×4 mesh, a dipole correction, and Gaussian smearing of 0.2 eV, extrapolated to zero. Slabs and gases were relaxed in r²SCAN+rVV10. RPBE and rev-vdW-DF2 are single points on the r²SCAN+rVV10 structures and lattice, and of those only rev-vdW-DF2 has dispersion. The cell keeps the untreated lattice, so a modified layer can be strained. Energies have no zero-point, thermal or spin–orbit terms, and none is a barrier. Each slab's energy had a search for lower electronic states, spin-polarised ones included. Each gas is the lowest of a few shapes, in each functional's own lowest spin, which needn't be the measured ground state.", "starting_surface": "Mo₅₆, over 79.1 Å². The slab was cut from the bulk crystal, with 7 atomic layers. The lowest 2 are held at the bulk's places. It lacks any reconstruction that needs a larger cell or another number of atoms, which the real clean face can have.", "search": "Basin hopping with short anneals, on the learned potentials PET-MAD-XS and PET-MAD-S (1.6), which have no spin, tried 16,538 structures, with the added atoms on the surface, in its bonds and beneath it. From the lowest, 400 more were tried on another learned potential. In at least one round the lowest there didn't count, as part of its layer had come off or stood too high. The lowest structures at a neighbouring coverage (after a further search) and with other added elements were also tried here, first on a learned potential. The surface's own atoms could move, but none was added or lost. A structure didn't count if a molecule had come off, if two like added atoms had bonded, if one lay among the held atoms, or if it stood over 6 Å above the starting top. As that limit had refused lower structures here, a last search of 4,130 more, and then on the other potential, allowed 9 Å. DFT calculated 15 of them and relaxed 13, with PET-MAD-S choosing the optimiser's steps. 11 others went uncalculated, for want of time. The lowest in this cell needn't be the real surface's form, nor one that it can reach.", "known_errors": "This kind's check against measurements passed for structures, and missed for energies and levels. In r²SCAN+rVV10, 25 bond lengths of adatoms on metals, Si and Ge were off by a mean 1.3% (0.03 Å), and the commonest site was right in all 30 layers, though for I on Ni(100) the lowest structure was a rebuilt one, and not the measured overlayer. It overbound H, O, Cl and I on metals by a mean 12% of the bond to the free atom (0.41 eV in 14 cases, against a mark of 8%), and by 28% in the four with a halogen. On those 14, rev-vdW-DF2 erred by 12% and RPBE by 5%. They take the lowest calculated coverage, which can be below the measured one. In r²SCAN+rVV10, eight changes of a work function, ionisation energy or electron affinity were off by a mean 38% (0.51 eV, against a mark of 25%), and 11 of 12 measured signs were right. The largest error was 87% (2.6 eV), for O on diamond, where the search found a rebuilt layer that the real surface needn't have. Against nine measured enthalpies of reactions among main-group gases, the bare electronic energies were off by a mean 2% (0.16 eV) in r²SCAN+rVV10, 8% in RPBE, 5% in rev-vdW-DF2 and 2% in HSE06. Against four of tungsten's fluorides, which also lack spin–orbit coupling, r²SCAN+rVV10 overbound by a mean 7% (0.9 eV). Removal energies haven't been checked against measurements, and aren't etch rates. They can jump by several eV between coverages, with how well the hole heals. Of about 1,600 whose remaining atoms another calculation also reached, a fifth were over 10% lower with the rest in its lowest known form. RPBE's removal energies can be far below the others'. In one test each on Si, TiN and HfO₂, relaxing the slabs in RPBE at its own volume raised them by 1, 5 and 19% (up to 0.65 eV), which closed under a fifth of that difference. A second search, twice as hard and from another seed, ended over 0.05 eV a cell above or below the first in 3 of 78 plain overlayers, and in 33 of 76 rebuilt layers. Those 33 differed by a median 3% of the mean reaction energy (0.04 eV), and four by over 10%. On the same structures and one k-point, VASP differed from our DFT code by a mean 0.7% in both 173 reaction energies (0.01 eV) and 100 removal energies (0.03 eV). Lower structures can still have been missed. A rebuilt layer's shift of levels depends on the structure that its search ended in, which all the methods share. In 76 such layers a second search moved it by a mean 22% (0.24 eV) in r²SCAN+rVV10, and by up to 2 eV, with a change of sign. It moved 78 plain overlayers' shifts by a mean 4%, and seven of those by 0.05 to 0.5 eV. ", "doubts": ["Some of these results are doubtful; see the notes after them."], "lowest_structure_in_r²SCAN+rVV10": "Back bonds broken in the cell: 6. Added atoms that lie beneath a neighbour: 2. Atoms other than H, N, O, S and halogens that lie over 1.2 Å from the starting places that they best match: 1 Mo (up to 5.5 Å; 1 lifted by over 1.5 Å, and at most 4.6). New bonds among the surface's own atoms: 1 Mo–Mo. These changes count from a shifted, turned or mirrored copy of the starting surface, which is nearer to this structure. A lifted Mo is in a nearly free MoCl₄ molecule, as its one bond to the rest is 2.80 Å long, against 2.25 for its shortest.", "reaction_energies_eV (negative is downhill)": [{"reaction": "1/2 Cl₂(g) → Cl(surface)", "mean_from_the_starting_surface": {"r²SCAN+rVV10": -2.46, "RPBE": -1.8, "rev-vdW-DF2": -2.22}, "methods_on_its_sign": "they agree", "mean_from_8_to_12_in_the_cell": {"r²SCAN+rVV10": -1.26, "RPBE": -0.84, "rev-vdW-DF2": -1.01}}, {"reaction": "Cl(g) → Cl(surface)", "mean_from_the_starting_surface": {"r²SCAN+rVV10": -3.77, "RPBE": -3.1, "rev-vdW-DF2": -3.64}, "methods_on_its_sign": "they agree"}, {"reaction": "HCl(g) → Cl(surface) + 1/2 H₂(g)", "mean_from_the_starting_surface": {"r²SCAN+rVV10": -1.5, "RPBE": -0.9, "rev-vdW-DF2": -1.36}, "methods_on_its_sign": "they agree"}], "taking_off_an_atom": {"about": "The energy to take one atom of the surface into the gas, alone or with ligands from within 5 Å. PET-MAD-S ranked up to 12 unlike atoms that have enough within that reach, mostly with only their own and the nearest others, and DFT relaxed what the easiest of those left behind. That had no further search, so each value is an upper bound on its reaction's energy in this cell. A lone atom was taken from a modified site. Bonds and moves are net changes, since a like atom can drop into the hole. Only these products were tried.", "from_this_surface": [{"leaves_as": "MoCl₄(g)", "its_unpaired_electrons_in_r²SCAN+rVV10": 2, "energy_eV": {"r²SCAN+rVV10": 0.63, "RPBE": -0.52, "rev-vdW-DF2": 0.54}, "methods_on_the_sign": "they disagree, though the two with dispersion agree", "bonds_cut": {"Mo–Cl": 1}, "its_ligands": "It had 4 of its 4 ligands already.", "atoms_tried": 1, "largest_move_of_the_rest_Å": 0.07, "doubts": ["Some of these results are doubtful; see the notes after them."], "notes_on_the_results": {"doubts": ["It's magnetic in r²SCAN+rVV10 (11.7 μB over all atoms) but hardly or not at all in RPBE, so that may be r²SCAN's known excess of magnetism."]}}, {"leaves_as": "MoCl₅(g)", "its_unpaired_electrons_in_r²SCAN+rVV10": 1, "energy_eV": {"r²SCAN+rVV10": 2.24, "RPBE": 0.32, "rev-vdW-DF2": 1.84}, "methods_on_the_sign": "they agree", "bonds_cut": {"Mo–Cl": 2}, "net_bonds_gained_by_the_rest": {"Mo–Mo": -1, "Mo–Cl": -1}, "its_ligands": "It had 5 of its 5 ligands already.", "atoms_tried": 1, "largest_move_of_the_rest_Å": 1.3, "doubts": ["Some of these results are doubtful; see the notes after them."], "notes_on_the_results": {"doubts": ["It's magnetic in r²SCAN+rVV10 (11.9 μB over all atoms) but hardly or not at all in RPBE, so that may be r²SCAN's known excess of magnetism."]}}], "from_the_starting_surface": [{"leaves_as": "Mo(g)", "its_unpaired_electrons_in_r²SCAN+rVV10": 6, "energy_eV": {"r²SCAN+rVV10": 6.42, "RPBE": 5.95, "rev-vdW-DF2": 7.12}, "methods_on_the_sign": "they agree", "bonds_cut": {"Mo–Mo": 6}, "atoms_tried": 3, "largest_move_of_the_rest_Å": 0.22, "doubts": ["Some of these results are doubtful; see the notes after them."], "notes_on_the_results": {"doubts": ["It's magnetic in r²SCAN+rVV10 (11.4 μB over all atoms) but hardly or not at all in RPBE, so that may be r²SCAN's known excess of magnetism."]}}]}, "the_modified_layer": {"about": "All in r²SCAN+rVV10, as means over each group. For the surface's own atoms, two numbers are the values before and after the modification. Bonds are judged by distance. A back bond joins two of the starting surface's atoms, other than H and terminal groups, and counts as broken once it's 25% longer or another atom has gone into it. ICOHP (more negative for a stronger covalent bond, and not a bond energy) and the bond order ICOBI come from our DFT code's own, still provisional projection, and compare only between bonds of the same elements. Bader's charges are left out where their basins are in doubt. Löwdin's depend on the projection, and show only trends.", "added_atoms": [{"atoms": "3 Cl, bonded to 1 Mo", "height_over_those_Å": 0.68, "Bader_charge_e": -0.46, "Löwdin_charge_e": -0.24, "Cl–Mo": {"length_Å": 2.251, "ICOHP_eV": -4.84, "ICOBI": 0.99}}, {"atoms": "3 Cl, bonded to 3 Mo", "height_over_those_Å": 1.59, "Bader_charge_e": -0.59, "Löwdin_charge_e": -0.21, "Cl–Mo": {"length_Å": 2.564, "range_Å": [2.43, 2.69], "ICOHP_eV": -1.96, "ICOBI": 0.29}}, {"atoms": "2 Cl, bonded to 4 Mo", "height_over_those_Å": 1.57, "Bader_charge_e": -0.59, "Löwdin_charge_e": -0.2, "Cl–Mo": {"length_Å": 2.643, "range_Å": [2.55, 3.01], "ICOHP_eV": -1.6, "ICOBI": 0.23}}, {"atoms": "2 Cl, bonded to 2 Mo", "height_over_those_Å": 1.91, "Bader_charge_e": -0.57, "Löwdin_charge_e": -0.28, "Cl–Mo": {"length_Å": 2.474, "range_Å": [2.43, 2.53], "ICOHP_eV": -2.72, "ICOBI": 0.41}}, {"atoms": "1 Cl, bonded to 1 Mo, with at least one of those over 0.6 Å above it", "height_over_those_Å": -0.72, "Bader_charge_e": -0.49, "Löwdin_charge_e": -0.27, "Cl–Mo": {"length_Å": 2.262, "ICOHP_eV": -4.74, "ICOBI": 0.95}}, {"atoms": "1 Cl, bonded to 3 Mo, with at least one of those over 0.6 Å above it", "height_over_those_Å": 0.28, "Bader_charge_e": -0.64, "Löwdin_charge_e": -0.32, "Cl–Mo": {"length_Å": 2.635, "range_Å": [2.53, 2.8], "ICOHP_eV": -1.9, "ICOBI": 0.27}}], "lowest_and_highest_added_atom_over_the_starting_top_Å": [0.53, 6.8], "mean_distance_to_the_nearest_like_added_atom_Å": {"Cl": 3.26}, "the_surface's_atoms": [{"atoms": "3 Mo, bonded to 1 Cl of the added atoms", "rise_Å": 0.0, "Bader_charge_e": [0.05, 0.18], "change_of_Löwdin_charge_e": 0.05, "back_bonds_an_atom": {"before": 8.0, "kept": 7.0, "broken": 1.0}, "kept_back_bonds": {"to": "Mo", "length_Å": [2.709, 2.773], "ICOHP_eV": [-2.04, -1.93], "ICOBI": [0.522, 0.518]}}, {"atoms": "1 Mo, bonded to 2 Cl of the added atoms", "rise_Å": 0.14, "Bader_charge_e": [-0.1, 0.5], "change_of_Löwdin_charge_e": 0.3, "back_bonds_an_atom": {"before": 6.0, "kept": 6.0, "new": {"Mo": 1.0}}, "kept_back_bonds": {"to": "Mo", "length_Å": [2.713, 2.799], "ICOHP_eV": [-2.18, -1.79], "ICOBI": [0.605, 0.502]}}, {"atoms": "6 Mo, bonded to 3 Cl of the added atoms", "rise_Å": 0.06, "Bader_charge_e": [-0.1, 0.52], "change_of_Löwdin_charge_e": 0.31, "back_bonds_an_atom": {"before": 6.0, "kept": 5.7, "broken": 0.3, "new": {"Mo": 0.2}}, "kept_back_bonds": {"to": "Mo", "length_Å": [2.707, 2.755], "ICOHP_eV": [-2.2, -1.98], "ICOBI": [0.611, 0.561]}}, {"atoms": "1 lifted Mo, bonded to 5 Cl of the added atoms", "rise_Å": 4.6, "Bader_charge_e": [-0.1, 1.85], "change_of_Löwdin_charge_e": 1.05, "size_of_the_Hirshfeld_moment_μB": [0, 1.55], "back_bonds_an_atom": {"before": 6.0, "kept": 0.0, "broken": 6.0}}], "broken_back_bonds_in_the_cell": 6, "the_cell's_net_and_summed_absolute_moments_μB": {"before": [6.67, 10.8], "after": [9.28, 13.6], "note": "9.3 of that last sum lies on the held atoms at the slab's back, and not in the modified layer."}}, "levels_eV": {"work_function_before_and_after": {"r²SCAN+rVV10": [4.15, 6.02], "RPBE": [3.91, 5.65], "rev-vdW-DF2": [4.36, 5.8]}, "its_change": {"r²SCAN+rVV10": 1.87, "RPBE": 1.74, "rev-vdW-DF2": 1.44}}, "other_structures": {"others_that_r²SCAN+rVV10_relaxed_to_within_0.01_to_0.2_eV_a_cell": 2, "some_with_other_sites_or_bonds (which needn't be the next lowest)": [{"r²SCAN+rVV10_energy_above_this_one_eV_a_cell": 0.11, "added_atoms": "4 Cl bonded to 4 Mo; 3 Cl bonded to 1 Mo; 2 Cl bonded to 2 Mo; 1 Cl bonded to 1 Mo, with at least one of those over 0.6 Å above it; 1 Cl bonded to 3 Mo; 1 Cl bonded to 3 Mo, with at least one of those over 0.6 Å above it. Broken bonds of the surface's own: 6. New ones: 2."}, {"r²SCAN+rVV10_energy_above_this_one_eV_a_cell": 0.79, "added_atoms": "3 Cl bonded to 1 Mo; 3 Cl bonded to 2 Mo; 3 Cl bonded to 4 Mo; 1 Cl bonded to 1 Mo, with at least one of those over 0.6 Å above it; 1 Cl bonded to 3 Mo; 1 Cl bonded to 3 Mo, with at least one of those over 0.6 Å above it. Broken bonds of the surface's own: 6."}]}, "structure": {"about": "Relaxed in r²SCAN+rVV10, in Cartesian Å, and without its 32 deepest atoms.", "cell": [[8.893, 0.0, 0.0], [0.0, 8.893, 0.0], [0.0, 0.0, 29.0]], "added": ["Cl 8.30 4.41 18.10", "Cl 0.16 1.92 15.92", "Cl 5.90 4.12 15.73", "Cl 0.54 5.69 15.18", "Cl 5.52 1.11 13.38", "Cl 3.25 7.65 13.18", "Cl 7.91 3.41 13.16", "Cl 6.62 6.49 13.15", "Cl 8.70 8.84 13.07", "Cl 2.23 2.11 12.91", "Cl 4.42 4.30 12.44", "Cl 1.38 5.28 11.83"], "others": ["Mo 8.14 3.98 15.90", "Mo 6.70 0.24 11.44", "Mo 8.50 6.89 11.40", "Mo 0.12 1.92 11.39", "Mo 6.70 4.71 11.37", "Mo 4.36 1.91 11.36", "Mo 2.27 0.10 11.35", "Mo 4.65 6.65 11.33", "Mo 0.03 4.46 9.87", "Mo 4.46 4.42 9.86", "Mo 2.22 6.61 9.85", "Mo 6.69 2.21 9.84", "Mo 4.44 8.84 9.81", "Mo 2.21 2.21 9.77", "Mo 0.03 8.86 9.76", "Mo 6.67 6.74 9.74", "Mo 2.24 4.43 8.30", "Mo 6.66 4.44 8.29", "Mo 8.89 2.26 8.27", "Mo 0.02 6.64 8.27", "Mo 2.23 8.88 8.27", "Mo 4.41 6.66 8.26", "Mo 4.45 2.23 8.26", "Mo 6.67 0.02 8.23"]}, "notes_on_the_results": {"doubts": ["It's magnetic in r²SCAN+rVV10 (13.6 μB over all atoms) but hardly or not at all in RPBE, so that may be r²SCAN's known excess of magnetism.", "Of the starting surface: It's magnetic in r²SCAN+rVV10 (10.8 μB over all atoms) but hardly or not at all in RPBE, so that may be r²SCAN's known excess of magnetism."]}, "run_times": ["r²SCAN+rVV10 relaxation of the starting surface in our DFT code, with other functionals' single points (56 atoms): 2,791 s on 32 vCPUs (AMD EPYC).", "r²SCAN+rVV10 relaxations of a gas in our DFT code, with other functionals' single points, 7 runs (1 to 6 atoms): 29 to 924 s each on 8 vCPUs (AMD EPYC, Intel Xeon).", "relaxations with the treatment undone, on the learned potential PET-MAD-S (1.6): 18 s on 32 vCPUs (AMD EPYC 9755).", "r²SCAN+rVV10 relaxations of the surfaces that products leave behind, in our DFT code, with other functionals' single points, 2 runs (55 to 63 atoms): 1,841 to 7,325 s each on 32 vCPUs (AMD EPYC, AMD EPYC 9755).", "basin hopping on the learned potentials PET-MAD-XS and PET-MAD-S (1.6), 4 runs (68 atoms): 972 to 2,291 s each on 16 vCPUs (AMD EPYC, Intel Xeon).", "random changes to structures, with no calculation, 3 runs: 4 s each on 4 vCPUs (Intel Xeon).", "relaxations with a learned potential, and not DFT, 5 runs (68 atoms): 1 to 111 s each on one shared H100.", "r²SCAN+rVV10 relaxations of a coverage's candidates in our DFT code, with other functionals' single points, 2 runs (68 atoms): 9,792 to 20,704 s each on 32 vCPUs (AMD EPYC, Intel Xeon)."]}